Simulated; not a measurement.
{"material": "amorphous SiO₂/largely crystalline HfO₂ with an oxide layer of 50% Sn and 50% Ti, at 10.9×10¹⁴ cations/cm²", "family": "thinner and thicker dipole layers between amorphous silica and largely crystalline hafnia", "design": {"dopant": "Ti", "codopant": "Sn", "share": 50, "cations": 12}, "added_cations_1e14_per_cm2": {"Sn": 5.44, "Ti": 5.44}, "method": "Learned potentials made this structure. NEP89 quenched the two films, and PET-MAD relaxed them, and then, with every mass set to 25 u, melted the middle of the stack at 5000 K, held it at 3200 K for 4.5 ps, cooled it to 1400 K in 9 ps and then to 100 K, and relaxed it. r²SCAN at 500 eV (PAW, Γ point, dipole correction) then relaxed it for up to 12 steps, towards 0.12 eV/Å. Atoms tagged 0 stayed where the potentials put them, and those tagged 2 moved as one body. The undoped stacks' and crystalline oxides' values were calculated beforehand in the DFT code, with the same PAW files. A threshold shift is the vacuum step of a blank, which is the same stack with a layer of HfO₂, less this stack's. The blank's layer has as many cations as this one. What HSE06 adds to the blank is taken from a blank with eight. No cell was tested for whether bonds still join the silica to the hafnia.", "check_against_measurements": "At this dose the method failed its check. With La, Al and Y, mean shifts from the blank were 0.37 V off, where predicting no shift gives 0.29, though the three came out in the measured order. From the stack with no layer, which wasn't the check's zero, they were 0.20 V off. The measured values were interpolated or scaled from other doses, and the other elements and quantities are unchecked at this one. No measured shift was compared for Sn. Measured with Ti alone, in other stacks: about +0.25 V for 1 nm of its oxide (Maeng et al., Applied Physics Letters 96, 082905, 2010).", "limits": "There is no silicon channel, gate metal or fixed charge, and the layer was put at the interface by hand. The potentials have no explicit long-range electrostatics. PET-MAD's energies favour large dipoles more than r²SCAN's do, so it probably exaggerates differences between layers. The slab's free faces can set its gap. The melt's height is fixed by an assumed volume for each oxide, which the added thickness mostly repeats.", "note": "This is one small glass. Its step scatters from glass to glass by 0.6 to 1.2 V, depending on the layer, so only the mean of many is a prediction. A state's shares are as the DFT code divides it among the atoms, and another division would give other shares.", "zero_of_the_shifts": "The blank only adds HfO₂ to HfO₂, which should shift nothing, yet its vacuum step lies 0.41 ± 0.05 V from that of the stack with no layer, for an unknown cause. So the zero of these shifts is unsure by about that much, and those from the blank were mostly more negative than the measured ones. This layer's mean shift is negative from the blank and positive from the stack with no layer, so the calculation doesn't show which way it moves a threshold.", "threshold_shift_of_all_cells_V": {"mean": -0.137, "standard_error": 0.065, "cells": 120, "mean_from_the_stack_with_no_layer": 0.294}, "r2SCAN": {"vacuum_step_hafnia_less_silica_eV": -0.56, "slab_gap_eV": 3.259, "highest_filled_state_shares": {"Si": 0.0, "O": 0.95, "Hf": 0.05, "Sn": 0.0, "Ti": 0.0}, "lowest_empty_state_shares": {"Si": 0.01, "O": 0.37, "Hf": 0.03, "Sn": 0.19, "Ti": 0.4}, "threshold_shift_V": -0.179, "largest_force_left_eV_per_angstrom": 0.109, "dopants": {"Sn": {"effective_coordination_number": 5.08, "oxygen_bond_angstrom": 2.036, "share_of_its_oxygens_on_Si": 0.17, "share_of_its_oxygens_on_Hf": 0.69}, "Ti": {"effective_coordination_number": 4.51, "oxygen_bond_angstrom": 1.874, "share_of_its_oxygens_on_Si": 0.35, "share_of_its_oxygens_on_Hf": 0.35}}, "Si_O_Si_bridges": 42, "oxygens_on_one_Si": 12, "O_O_bonds": 0}, "structure_from_the_learned_potentials": {"cell_angstrom": [10.5, 10.5, 31.0], "elements": "Si O O Si Si Si Si O O Si Si O Si O O O O O O Si O O Si O O O O Si O Si O Si O O O O O O Si O O O Si O Si O Si Si O Si O Si Si O O Si O O O O O O O Si O Si O O O O O O O O O O Hf O O O O O O Hf Hf O Hf Hf Hf Hf O Hf O O Hf Hf Hf O O O O O O Hf Hf O O O O O O O Hf O O Hf O O O O O Hf O Hf O O O O O O O Hf O Hf O Hf Hf O O O Hf O Hf Hf Sn Ti O O Sn O O O O Sn Ti O O Sn O O O O Ti Sn O Sn Ti O O O O O O O O Ti O Ti O O", "tags": "111001111100101010001101100110101000101010111000011100101001101101110101111211211211111112111211211121221121112122111221211122121221121121112211111111111111111111111111111111111111", "positions_angstrom": [[8.084, 10.22, 13.226], [4.415, 4.76, 10.251], [3.803, 8.93, 12.182], [3.596, 3.694, 6.398], [5.059, 10.08, 8.218], [4.164, 4.644, 13.325], [3.558, 5.97, 10.877], [7.056, 0.899, 13.613], [8.796, 4.854, 12.827], [3.503, 10.062, 13.296], [6.963, 6.134, 7.985], [6.933, 4.547, 8.276], [9.571, 9.483, 10.77], [4.485, 0.013, 5.007], [5.734, 4.274, 13.177], [4.47, 0.942, 7.521], [3.78, 0.918, 12.454], [0.477, 1.61, 7.664], [4.698, 9.013, 7.07], [1.615, 8.083, 6.856], [1.4, 1.798, 12.299], [10.306, 5.887, 9.105], [4.222, 6.594, 6.35], [7.0, 6.559, 11.751], [7.963, 3.537, 10.616], [10.227, 4.294, 7.007], [6.672, 10.283, 8.384], [4.566, 8.758, 10.785], [3.252, 2.389, 10.301], [5.058, 1.201, 6.004], [10.476, 4.1, 11.0], [3.952, 9.093, 5.606], [9.998, 10.394, 9.501], [4.401, 7.62, 5.07], [2.312, 8.982, 5.647], [0.42, 6.954, 6.784], [3.856, 5.989, 12.468], [8.428, 6.353, 7.282], [4.302, 3.344, 9.483], [5.656, 6.439, 7.093], [8.721, 8.162, 10.362], [4.059, 3.789, 7.945], [2.93, 2.143, 11.879], [0.332, 8.946, 11.633], [7.195, 3.238, 9.208], [4.502, 2.638, 5.554], [7.608, 0.792, 7.485], [0.862, 3.185, 7.482], [8.03, 2.126, 8.356], [7.214, 7.682, 10.629], [9.788, 2.022, 17.406], [0.809, 4.909, 9.913], [9.959, 5.845, 7.523], [2.048, 3.235, 6.381], [8.5, 10.312, 11.676], [10.395, 0.1, 7.918], [6.747, 7.062, 9.239], [1.39, 3.783, 8.908], [3.802, 5.15, 5.749], [4.28, 9.835, 9.601], [4.629, 10.216, 14.494], [8.996, 0.065, 7.056], [7.418, 8.862, 13.84], [0.404, 2.444, 13.407], [0.916, 9.347, 7.657], [9.121, 3.674, 11.73], [5.749, 2.619, 9.584], [6.165, 8.851, 11.008], [6.688, 1.162, 6.169], [1.984, 5.757, 10.59], [2.917, 7.122, 7.265], [4.053, 7.34, 10.212], [4.246, 2.875, 21.514], [3.636, 9.281, 17.32], [3.497, 5.854, 17.107], [6.805, 0.321, 25.993], [5.858, 3.151, 19.762], [5.691, 2.854, 15.717], [8.735, 6.097, 24.353], [1.67, 3.495, 21.281], [6.207, 7.942, 16.584], [9.999, 4.057, 23.611], [3.422, 7.932, 22.411], [9.564, 0.409, 15.956], [8.157, 3.399, 16.947], [1.453, 2.552, 18.928], [8.668, 1.005, 19.661], [5.874, 6.518, 21.08], [0.322, 2.409, 22.671], [5.332, 5.897, 24.862], [9.163, 7.641, 22.207], [5.639, 2.359, 23.034], [4.772, 9.182, 20.122], [3.645, 9.488, 24.821], [6.221, 10.16, 21.252], [10.366, 5.966, 22.99], [7.671, 7.675, 23.646], [3.994, 0.197, 21.93], [1.415, 7.616, 16.678], [3.048, 2.596, 16.384], [6.717, 4.898, 25.836], [5.185, 6.696, 19.115], [0.437, 7.598, 24.117], [5.565, 9.94, 24.802], [2.765, 9.117, 20.968], [6.531, 8.339, 22.027], [7.479, 2.764, 23.903], [6.274, 6.122, 23.094], [6.557, 1.806, 21.194], [2.536, 7.822, 19.427], [2.057, 2.56, 23.737], [0.978, 0.089, 16.776], [2.809, 0.632, 23.565], [6.13, 7.968, 24.973], [6.462, 4.667, 17.44], [9.313, 8.405, 20.23], [9.057, 4.39, 15.441], [6.45, 0.353, 23.185], [4.691, 4.184, 23.839], [4.522, 1.5, 19.217], [3.578, 6.629, 25.364], [3.104, 4.35, 22.576], [2.345, 10.467, 19.396], [1.376, 9.105, 18.132], [8.614, 9.354, 24.264], [9.958, 0.889, 23.708], [9.418, 4.485, 18.274], [8.97, 2.484, 25.942], [9.606, 10.199, 13.985], [1.906, 5.723, 23.33], [4.525, 1.375, 24.389], [10.439, 6.143, 17.478], [6.578, 4.733, 20.671], [8.247, 1.013, 24.823], [0.676, 8.815, 21.259], [10.27, 9.347, 23.061], [8.371, 4.14, 25.038], [9.731, 2.407, 20.79], [1.586, 0.89, 21.797], [3.914, 5.616, 21.149], [2.528, 7.756, 24.12], [1.524, 9.687, 23.869], [2.754, 1.784, 20.308], [3.27, 5.923, 19.151], [6.835, 6.597, 17.978], [6.15, 1.204, 15.212], [0.923, 5.23, 15.944], [3.732, 4.928, 14.862], [5.032, 10.265, 18.446], [0.393, 1.861, 14.933], [9.44, 2.37, 12.653], [6.97, 6.334, 14.688], [5.812, 0.074, 16.622], [1.287, 2.113, 16.941], [4.732, 8.884, 15.89], [2.034, 9.792, 13.92], [0.738, 4.03, 13.563], [0.537, 8.532, 13.538], [10.168, 5.459, 21.092], [7.9, 1.591, 15.918], [8.55, 6.677, 16.927], [4.199, 4.002, 18.802], [10.287, 5.285, 14.416], [0.171, 4.009, 19.839], [7.64, 7.267, 19.738], [4.388, 4.064, 16.698], [7.068, 5.493, 13.176], [8.54, 10.132, 21.237], [3.312, 3.456, 12.698], [9.578, 7.262, 14.388], [3.743, 7.718, 15.005], [6.918, 10.351, 19.297], [8.684, 9.237, 16.328], [9.903, 10.103, 19.004], [10.448, 7.705, 18.747], [2.475, 6.502, 15.499], [7.447, 2.453, 18.708], [7.982, 7.848, 15.302], [1.426, 6.74, 13.927], [1.347, 5.31, 18.811]]}, "structure_after_r2SCAN": {"cell_angstrom": [10.5, 10.5, 31.0], "elements": "Si O O Si Si Si Si O O Si Si O Si O O O O O O Si O O Si O O O O Si O Si O Si O O O O O O Si O O O Si O Si O Si Si O Si O Si Si O O Si O O O O O O O Si O Si O O O O O O O O O O Hf O O O O O O Hf Hf O Hf Hf Hf Hf O Hf O O Hf Hf Hf O O O O O O Hf Hf O O O O O O O Hf O O Hf O O O O O Hf O Hf O O O O O O O Hf O Hf O Hf Hf O O O Hf O Hf Hf Sn Ti O O Sn O O O O Sn Ti O O Sn O O O O Ti Sn O Sn Ti O O O O O O O O Ti O Ti O O", "tags": "111001111100101010001101100110101000101010111000011100101001101101110101111211211211111112111211211121221121112122111221211122121221121121112211111111111111111111111111111111111111", "positions_angstrom": [[8.306, 10.537, 13.304], [4.567, 4.92, 10.185], [4.023, 9.04, 12.285], [3.596, 3.694, 6.398], [5.059, 10.08, 8.218], [4.31, 4.842, 13.402], [3.641, 6.064, 10.835], [7.314, 1.246, 13.699], [8.89, 5.079, 12.789], [3.718, 10.244, 13.326], [6.963, 6.134, 7.985], [6.933, 4.547, 8.276], [9.648, 9.608, 10.81], [4.485, 0.013, 5.007], [5.905, 4.596, 13.281], [4.47, 0.942, 7.521], [3.911, 1.012, 12.348], [0.477, 1.61, 7.664], [4.698, 9.013, 7.07], [1.615, 8.083, 6.856], [1.554, 2.06, 12.409], [10.324, 5.906, 9.098], [4.222, 6.594, 6.35], [7.062, 6.849, 11.863], [8.084, 3.599, 10.605], [10.227, 4.294, 7.007], [6.672, 10.283, 8.384], [4.644, 8.89, 10.812], [3.304, 2.654, 10.404], [5.058, 1.201, 6.004], [10.588, 4.234, 11.051], [3.952, 9.093, 5.606], [10.056, 10.472, 9.512], [4.401, 7.62, 5.07], [2.312, 8.982, 5.647], [0.42, 6.954, 6.784], [3.85, 6.05, 12.436], [8.428, 6.353, 7.282], [4.385, 3.467, 9.495], [5.656, 6.439, 7.093], [8.79, 8.304, 10.379], [4.059, 3.789, 7.945], [3.088, 2.323, 11.973], [0.418, 9.088, 11.672], [7.25, 3.263, 9.23], [4.502, 2.638, 5.554], [7.608, 0.792, 7.485], [0.862, 3.185, 7.482], [8.03, 2.126, 8.356], [7.28, 7.817, 10.604], [10.035, 2.413, 17.499], [0.876, 4.959, 9.881], [9.959, 5.845, 7.523], [2.048, 3.235, 6.381], [8.638, 10.493, 11.734], [10.395, 0.1, 7.918], [6.841, 7.036, 9.281], [1.39, 3.783, 8.908], [3.802, 5.15, 5.749], [4.265, 9.915, 9.609], [4.826, 10.512, 14.518], [8.996, 0.065, 7.056], [7.62, 9.207, 13.958], [0.569, 2.772, 13.475], [0.916, 9.347, 7.657], [9.208, 3.85, 11.752], [5.797, 2.681, 9.644], [6.252, 9.023, 10.887], [6.688, 1.162, 6.169], [2.09, 5.821, 10.466], [2.917, 7.122, 7.265], [4.121, 7.472, 10.258], [4.517, 3.286, 21.61], [3.912, 9.675, 17.4], [3.741, 6.219, 17.182], [7.109, 0.772, 26.075], [6.135, 3.581, 19.85], [5.912, 3.249, 15.809], [9.039, 6.548, 24.434], [1.959, 3.944, 21.358], [6.489, 8.341, 16.673], [10.303, 4.508, 23.693], [3.73, 8.355, 22.491], [9.816, 0.783, 16.035], [8.426, 3.812, 17.069], [1.713, 2.984, 19.003], [8.949, 1.446, 19.77], [6.149, 6.963, 21.172], [0.614, 2.863, 22.764], [5.637, 6.348, 24.944], [9.464, 8.095, 22.294], [5.944, 2.817, 23.123], [5.059, 9.585, 20.195], [3.95, 9.939, 24.902], [6.487, 10.597, 21.342], [10.666, 6.418, 23.082], [7.976, 8.126, 23.728], [4.3, 0.59, 22.024], [1.694, 7.99, 16.752], [3.281, 2.967, 16.489], [7.022, 5.349, 25.918], [5.465, 7.113, 19.181], [0.742, 8.049, 24.198], [5.869, 10.39, 24.884], [3.054, 9.544, 21.055], [6.831, 8.786, 22.106], [7.783, 3.214, 23.985], [6.571, 6.571, 23.168], [6.848, 2.248, 21.278], [2.821, 8.238, 19.522], [2.361, 3.011, 23.819], [1.236, 0.496, 16.865], [3.114, 1.083, 23.647], [6.435, 8.418, 25.054], [6.742, 5.064, 17.544], [9.596, 8.86, 20.316], [9.278, 4.714, 15.471], [6.755, 0.804, 23.267], [4.995, 4.635, 23.921], [4.816, 1.901, 19.297], [3.883, 7.079, 25.446], [3.388, 4.776, 22.679], [2.625, 10.891, 19.48], [1.685, 9.517, 18.203], [8.918, 9.805, 24.346], [10.262, 1.34, 23.79], [9.71, 4.891, 18.36], [9.274, 2.935, 26.024], [9.838, 10.532, 14.037], [2.21, 6.174, 23.412], [4.83, 1.825, 24.471], [10.739, 6.585, 17.587], [6.835, 5.165, 20.763], [8.552, 1.464, 24.905], [0.96, 9.276, 21.335], [10.573, 9.798, 23.154], [8.676, 4.591, 25.119], [10.024, 2.848, 20.892], [1.907, 1.356, 21.881], [4.192, 6.037, 21.224], [2.833, 8.207, 24.202], [1.828, 10.138, 23.95], [3.037, 2.228, 20.363], [3.556, 6.349, 19.241], [7.124, 6.996, 18.074], [6.445, 1.619, 15.305], [1.138, 5.592, 16.022], [3.906, 5.256, 14.925], [5.328, 10.662, 18.524], [0.603, 2.22, 15.012], [9.588, 2.629, 12.765], [7.218, 6.661, 14.802], [6.031, 0.479, 16.673], [1.507, 2.527, 17.024], [4.992, 9.257, 15.956], [2.237, 10.041, 13.955], [0.924, 4.362, 13.594], [0.71, 8.848, 13.586], [10.456, 5.912, 21.178], [8.15, 1.981, 16.033], [8.829, 7.031, 17.015], [4.453, 4.396, 18.893], [10.51, 5.614, 14.504], [0.452, 4.45, 19.942], [7.925, 7.691, 19.818], [4.606, 4.44, 16.786], [7.249, 5.794, 13.277], [8.82, 10.582, 21.329], [3.604, 3.49, 12.944], [9.791, 7.566, 14.422], [4.022, 8.054, 15.098], [7.2, 10.768, 19.379], [8.992, 9.58, 16.369], [10.158, 10.543, 19.088], [10.729, 8.157, 18.825], [2.718, 6.858, 15.543], [7.719, 2.87, 18.806], [8.206, 8.181, 15.383], [1.666, 7.097, 14.006], [1.623, 5.749, 18.907]]}, "run_times": ["melt and quench of 2 cells with the learned potential PET-MAD, 64 runs (180 atoms): 2,502 to 6,397 s each on 4 vCPUs (AMD EPYC, Intel Xeon).", "r²SCAN relaxation, 127 runs (180 atoms): 124 to 801 s each on 16 vCPUs (AMD EPYC, Intel Xeon).", "HSE06 single point, 4 runs (180 atoms): 538 to 1,555 s each on 16 vCPUs (AMD EPYC, Intel Xeon)."]}